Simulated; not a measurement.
{"material": "amorphous SiO₂/largely crystalline HfO₂ with an oxide layer of 50% Mg and 50% W", "family": "dipole layers between amorphous silica and largely crystalline hafnia", "design": {"dopant": "Mg", "codopant": "W", "share": 50}, "added_cations_1e14_per_cm2": {"Mg": 3.63, "W": 3.63}, "method": "Learned potentials made this structure. NEP89 quenched the two films, and PET-MAD relaxed them, and then, with every mass set to 25 u, melted the middle of the stack at 5000 K, held it at 3200 K for 4.5 ps, cooled it to 1400 K in 9 ps and then to 100 K, and relaxed it. r²SCAN at 500 eV (PAW, Γ point, dipole correction) then relaxed it for up to 12 steps, towards 0.12 eV/Å. Atoms tagged 0 stayed where the potentials put them, and those tagged 2 moved as one body. The undoped stacks' and crystalline oxides' values were calculated beforehand in the DFT code, with the same PAW files. A threshold shift is the vacuum step of a blank, which is the same stack with a layer of HfO₂, less this stack's.", "check_against_measurements": "This method missed its check: for six elements, differences between mean shifts were 0.32 V off, where 0.25 was allowed and predicting no change gives 0.44. That supports a large change's direction, and not its size. The other quantities are unchecked. No measured shift was compared for W.", "limits": "There is no silicon channel, gate metal or fixed charge, and the layer was put at the interface by hand. The potentials have no explicit long-range electrostatics. PET-MAD's energies favour large dipoles more than r²SCAN's do, so it probably exaggerates differences between layers. The slab's free faces can set its gap. The melt's height is fixed by an assumed volume for each oxide, which the added thickness mostly repeats.", "note": "This is one small glass. Its step scatters from glass to glass by 0.6 to 1.2 V, depending on the layer, so only the mean of many is a prediction. A state's shares are as the DFT code divides it among the atoms, and another division would give other shares.", "zero_of_the_shifts": "The blank only adds HfO₂ to HfO₂, which should shift nothing, yet its vacuum step lies 0.26 ± 0.05 V from that of the stack with no layer, for an unknown cause. So the zero of these shifts is unsure by about that much, and those from the blank were mostly more negative than the measured ones. This layer's mean shift is negative from the blank and positive from the stack with no layer, so the calculation doesn't show which way it moves a threshold.", "threshold_shift_of_all_cells_V": {"mean": -0.218, "standard_error": 0.084, "cells": 128, "mean_from_the_stack_with_no_layer": 0.047}, "r2SCAN": {"vacuum_step_hafnia_less_silica_eV": -0.424, "slab_gap_eV": 2.632, "highest_filled_state_shares": {"O": 0.95, "Si": 0.0, "Hf": 0.05, "W": 0.0, "Mg": 0.0}, "lowest_empty_state_shares": {"O": 0.41, "Si": 0.04, "Hf": 0.01, "W": 0.54, "Mg": 0.0}, "threshold_shift_V": -1.199, "largest_force_left_eV_per_angstrom": 0.088, "dopants": {"Mg": {"effective_coordination_number": 4.57, "oxygen_bond_angstrom": 2.055, "share_of_its_oxygens_on_Si": 0.26, "share_of_its_oxygens_on_Hf": 0.58}, "W": {"effective_coordination_number": 4.37, "oxygen_bond_angstrom": 1.815, "share_of_its_oxygens_on_Si": 0.21, "share_of_its_oxygens_on_Hf": 0.53}}, "Si_O_Si_bridges": 44, "oxygens_on_one_Si": 8, "O_O_bonds": 0}, "structure_from_the_learned_potentials": {"cell_angstrom": [10.5, 10.5, 29.0], "elements": "O Si O Si O O O Si Si Si Si O O O O O O O Si O O O O O O O O Si Si O O O Si Si Si Si O O O O O Si O Si Si O O Si O O O Si Si Si O O Si O O O O O O O O O O Si Si O O Si O O O O Hf O Hf O Hf O O O O O O O Hf O O O O Hf O Hf Hf Hf Hf Hf O O O O O O O O Hf Hf O O O O O O O O Hf Hf O O Hf O Hf O O Hf O Hf O Hf O O Hf O Hf O Hf Hf O Hf O O O W O O O O Mg W O O O O O O W W O Mg O Mg O O O Mg", "tags": "111000110111011110001100110111010010110011110001111000000001000001000001122112111111121221121221221122221211112111222112122222222112112122121122111111111111111111111111", "positions_angstrom": [[6.616, 3.794, 12.278], [3.831, 2.031, 11.853], [6.817, 2.468, 9.866], [8.991, 2.382, 6.216], [5.299, 9.043, 7.115], [9.316, 6.219, 5.13], [2.776, 0.88, 12.454], [9.086, 0.766, 11.366], [4.609, 7.704, 7.698], [8.9, 1.156, 15.758], [6.698, 2.39, 11.476], [1.867, 0.026, 10.138], [9.418, 9.768, 7.477], [0.059, 4.075, 11.543], [6.951, 5.64, 9.594], [9.892, 10.36, 15.359], [4.357, 5.072, 9.382], [3.86, 3.095, 8.003], [1.38, 1.75, 6.575], [6.755, 5.609, 5.122], [1.6, 2.919, 13.827], [4.889, 7.544, 9.312], [10.026, 8.776, 5.129], [5.055, 3.831, 5.864], [4.018, 3.558, 12.458], [8.799, 0.782, 9.775], [8.08, 2.36, 7.57], [5.428, 6.119, 9.966], [0.549, 5.006, 10.373], [9.575, 7.407, 12.067], [10.437, 7.407, 7.328], [8.163, 1.914, 12.022], [5.292, 5.45, 5.796], [2.692, 6.386, 6.147], [2.749, 1.041, 9.248], [8.342, 5.941, 8.756], [5.158, 5.904, 11.578], [9.707, 5.466, 9.487], [0.071, 2.704, 6.488], [8.96, 0.892, 5.511], [1.796, 4.375, 9.49], [1.534, 0.099, 11.7], [8.919, 2.304, 14.612], [0.402, 7.876, 11.137], [9.948, 10.167, 5.979], [8.339, 5.241, 7.315], [8.464, 3.611, 5.297], [7.609, 1.475, 8.839], [10.326, 8.588, 9.78], [1.166, 9.028, 12.035], [5.396, 1.484, 11.867], [4.161, 2.634, 6.481], [5.199, 0.071, 7.63], [8.218, 5.172, 5.696], [0.951, 0.298, 5.977], [2.693, 2.35, 5.809], [10.4, 7.28, 5.697], [2.547, 5.174, 7.24], [3.906, 0.121, 8.608], [1.164, 6.502, 10.864], [8.208, 7.57, 8.596], [5.4, 6.366, 7.163], [3.919, 6.022, 5.113], [6.625, 0.3, 8.338], [1.715, 1.569, 8.138], [3.339, 2.133, 10.308], [4.995, 1.237, 6.504], [9.597, 8.398, 8.327], [3.162, 4.442, 8.568], [3.12, 7.67, 7.041], [1.366, 6.71, 5.295], [5.236, 4.67, 12.621], [1.396, 5.708, 16.34], [1.768, 9.783, 23.883], [1.769, 6.285, 23.887], [9.282, 1.644, 17.251], [3.364, 6.139, 16.84], [1.766, 2.783, 23.884], [4.371, 8.259, 19.7], [6.97, 4.486, 19.014], [2.458, 0.779, 20.001], [7.618, 7.377, 16.902], [0.494, 9.857, 20.206], [10.004, 4.547, 18.073], [10.427, 4.629, 14.736], [4.173, 4.536, 21.874], [5.518, 9.863, 20.383], [9.422, 4.541, 21.872], [2.919, 8.034, 23.459], [4.512, 7.524, 15.787], [8.23, 10.076, 19.652], [9.426, 8.033, 21.874], [6.884, 7.898, 11.246], [2.915, 1.034, 23.456], [6.694, 1.036, 22.07], [6.291, 6.551, 15.51], [0.333, 9.783, 22.354], [5.584, 6.285, 22.358], [9.743, 5.797, 16.35], [6.727, 6.504, 18.604], [9.419, 1.04, 21.871], [1.448, 4.536, 22.069], [9.459, 9.787, 23.822], [9.457, 2.788, 23.823], [5.609, 2.599, 20.28], [9.461, 6.285, 23.829], [4.99, 2.709, 17.471], [5.254, 6.326, 20.067], [9.95, 7.938, 19.656], [4.859, 3.977, 19.048], [6.698, 4.537, 22.068], [8.278, 2.299, 19.682], [6.281, 0.564, 18.015], [3.203, 7.56, 18.206], [4.169, 1.035, 21.873], [7.02, 6.285, 23.886], [4.21, 9.786, 23.831], [8.434, 6.548, 19.618], [6.741, 0.926, 19.894], [8.164, 1.036, 23.455], [0.152, 2.988, 20.155], [4.21, 6.283, 23.827], [8.169, 8.034, 23.458], [1.453, 8.035, 22.068], [2.915, 4.533, 23.458], [7.017, 2.787, 23.885], [6.7, 8.034, 22.069], [5.58, 2.786, 22.357], [7.019, 9.784, 23.884], [9.731, 0.917, 19.113], [1.201, 1.323, 18.576], [5.581, 9.784, 22.358], [3.38, 9.965, 18.963], [4.393, 0.268, 15.991], [0.33, 2.786, 22.354], [1.586, 2.937, 16.628], [8.167, 4.536, 23.457], [1.444, 1.034, 22.067], [8.892, 4.294, 19.742], [0.332, 6.286, 22.358], [3.061, 2.651, 19.662], [1.461, 3.438, 18.601], [4.175, 8.041, 21.876], [4.207, 2.785, 23.826], [0.114, 0.957, 11.889], [5.677, 1.389, 16.4], [10.385, 7.385, 17.658], [9.99, 7.581, 15.176], [8.51, 9.95, 12.169], [7.405, 0.405, 15.896], [3.648, 9.153, 16.932], [7.995, 8.23, 12.479], [5.702, 5.208, 14.062], [1.752, 9.089, 16.281], [3.35, 4.703, 15.17], [0.441, 6.442, 20.274], [9.605, 9.614, 17.803], [3.052, 4.756, 18.366], [1.689, 4.021, 15.21], [0.023, 8.858, 16.33], [5.846, 8.339, 18.393], [7.388, 3.678, 14.491], [7.201, 7.807, 14.013], [10.245, 3.129, 13.181], [5.388, 5.554, 17.244], [7.934, 5.18, 15.603], [6.009, 2.416, 14.983], [7.44, 9.413, 17.638]]}, "structure_after_r2SCAN": {"cell_angstrom": [10.5, 10.5, 29.0], "elements": "O Si O Si O O O Si Si Si Si O O O O O O O Si O O O O O O O O Si Si O O O Si Si Si Si O O O O O Si O Si Si O O Si O O O Si Si Si O O Si O O O O O O O O O O Si Si O O Si O O O O Hf O Hf O Hf O O O O O O O Hf O O O O Hf O Hf Hf Hf Hf Hf O O O O O O O O Hf Hf O O O O O O O O Hf Hf O O Hf O Hf O O Hf O Hf O Hf O O Hf O Hf O Hf Hf O Hf O O O W O O O O Mg W O O O O O O W W O Mg O Mg O O O Mg", "tags": "111000110111011110001100110111010010110011110001111000000001000001000001122112111111121221121221221122221211112111222112122222222112112122121122111111111111111111111111", "positions_angstrom": [[6.541, 3.892, 12.2], [3.801, 2.074, 11.847], [6.764, 2.483, 9.84], [8.991, 2.382, 6.216], [5.299, 9.043, 7.115], [9.316, 6.219, 5.13], [2.741, 0.933, 12.451], [9.067, 0.844, 11.343], [4.609, 7.704, 7.698], [8.616, 1.413, 15.631], [6.663, 2.46, 11.459], [1.875, 0.024, 10.144], [9.418, 9.768, 7.477], [0.009, 4.096, 11.485], [6.946, 5.641, 9.584], [9.606, 10.638, 15.206], [4.374, 5.07, 9.354], [3.86, 3.095, 8.003], [1.38, 1.75, 6.575], [6.755, 5.609, 5.122], [1.425, 3.068, 13.778], [4.871, 7.555, 9.3], [10.026, 8.776, 5.129], [5.055, 3.831, 5.864], [3.95, 3.62, 12.406], [8.791, 0.83, 9.752], [8.08, 2.36, 7.57], [5.424, 6.137, 9.942], [0.548, 5.038, 10.353], [9.541, 7.443, 12.046], [10.437, 7.407, 7.328], [8.155, 2.02, 11.965], [5.292, 5.45, 5.796], [2.692, 6.386, 6.147], [2.747, 1.038, 9.251], [8.342, 5.941, 8.756], [5.105, 5.988, 11.535], [9.721, 5.5, 9.456], [0.071, 2.704, 6.488], [8.96, 0.892, 5.511], [1.802, 4.396, 9.491], [1.513, 0.124, 11.7], [8.679, 2.582, 14.517], [0.384, 7.897, 11.145], [9.948, 10.167, 5.979], [8.339, 5.241, 7.315], [8.464, 3.611, 5.297], [7.585, 1.494, 8.838], [10.324, 8.6, 9.773], [1.148, 9.051, 12.035], [5.373, 1.546, 11.874], [4.161, 2.634, 6.481], [5.199, 0.071, 7.63], [8.218, 5.172, 5.696], [0.951, 0.298, 5.977], [2.693, 2.35, 5.809], [10.4, 7.28, 5.697], [2.547, 5.174, 7.24], [3.906, 0.121, 8.608], [1.155, 6.525, 10.866], [8.208, 7.57, 8.596], [5.4, 6.366, 7.163], [3.919, 6.022, 5.113], [6.625, 0.3, 8.338], [1.715, 1.569, 8.138], [3.333, 2.145, 10.292], [4.995, 1.237, 6.504], [9.597, 8.398, 8.327], [3.162, 4.442, 8.568], [3.12, 7.67, 7.041], [1.366, 6.71, 5.295], [5.153, 4.748, 12.576], [1.193, 6.013, 16.157], [1.455, 10.17, 23.722], [1.456, 6.672, 23.726], [8.997, 1.928, 17.109], [3.122, 6.484, 16.677], [1.454, 3.169, 23.722], [4.088, 8.641, 19.539], [6.713, 4.856, 18.858], [2.217, 1.163, 19.879], [7.29, 7.756, 16.744], [0.19, 10.213, 20.06], [9.781, 4.878, 17.925], [10.261, 4.88, 14.564], [3.86, 4.922, 21.712], [5.217, 10.26, 20.218], [9.11, 4.928, 21.711], [2.606, 8.42, 23.298], [4.284, 7.81, 15.581], [7.947, 10.433, 19.473], [9.114, 8.42, 21.713], [6.93, 7.968, 11.084], [2.603, 1.42, 23.295], [6.381, 1.422, 21.909], [6.058, 6.825, 15.396], [0.02, 10.17, 22.192], [5.271, 6.672, 22.197], [9.576, 6.078, 16.189], [6.45, 6.875, 18.472], [9.107, 1.426, 21.71], [1.135, 4.922, 21.908], [9.147, 10.174, 23.66], [9.145, 3.174, 23.662], [5.345, 2.972, 20.114], [9.148, 6.672, 23.668], [4.702, 3.053, 17.282], [4.982, 6.72, 19.922], [9.677, 8.314, 19.491], [4.604, 4.325, 18.857], [6.385, 4.923, 21.906], [8.02, 2.671, 19.506], [5.997, 0.936, 17.87], [2.963, 7.923, 18.01], [3.857, 1.421, 21.712], [6.708, 6.671, 23.725], [3.898, 10.173, 23.67], [8.162, 6.927, 19.452], [6.479, 1.308, 19.751], [7.852, 1.422, 23.294], [-0.124, 3.391, 20.022], [3.898, 6.669, 23.666], [7.857, 8.421, 23.296], [1.14, 8.421, 21.906], [2.603, 4.919, 23.296], [6.704, 3.174, 23.723], [6.388, 8.42, 21.908], [5.267, 3.173, 22.196], [6.706, 10.17, 23.723], [9.47, 1.272, 18.976], [0.927, 1.717, 18.487], [5.268, 10.17, 22.197], [3.071, 10.332, 18.806], [4.101, 0.586, 15.812], [0.018, 3.172, 22.193], [1.426, 3.272, 16.533], [7.855, 4.922, 23.296], [1.132, 1.421, 21.906], [8.633, 4.67, 19.588], [0.02, 6.673, 22.196], [2.821, 3.018, 19.502], [1.213, 3.826, 18.483], [3.862, 8.427, 21.715], [3.894, 3.171, 23.664], [0.096, 0.977, 11.84], [5.387, 1.695, 16.252], [10.133, 7.683, 17.478], [9.72, 7.867, 15.002], [8.448, 10.045, 12.135], [7.123, 0.681, 15.768], [3.36, 9.49, 16.756], [7.96, 8.311, 12.38], [5.603, 5.337, 13.993], [1.487, 9.371, 16.065], [3.15, 5.011, 14.99], [0.157, 6.809, 20.107], [9.391, 9.908, 17.67], [2.806, 5.137, 18.227], [1.519, 4.283, 15.063], [-0.243, 9.144, 16.17], [5.567, 8.721, 18.252], [7.204, 3.968, 14.475], [7.044, 7.945, 13.845], [10.051, 3.318, 13.164], [5.14, 5.877, 17.096], [7.752, 5.477, 15.551], [5.793, 2.696, 14.842], [7.161, 9.771, 17.498]]}, "run_times": ["melt and quench of 2 cells with the learned potential PET-MAD, 64 runs (168 atoms): 2,163 to 6,279 s each on 4 vCPUs (AMD EPYC, Intel Xeon).", "r²SCAN relaxation, 128 runs (168 atoms): 108 to 1,215 s each on 16 vCPUs (AMD EPYC, Intel Xeon).", "HSE06 single point, 4 runs (168 atoms): 489 to 774 s each on 16 vCPUs (AMD EPYC)."]}